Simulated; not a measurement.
{"material": "amorphous Al₂O₃", "defect": "interstitial Ag", "method": "These results are calculated by density functional theory, in the hybrid HSE06 unless a key names another functional. The film is modelled by 6 periodic cells, with no surface, which were chosen from 8 for a low energy and a wide gap. First the learned potential PET-MAD-S 1.6 quenched them from the melt at about 60 K/ps, with springs to keep hot anions from pairing. r²SCAN then aged each by keeping whichever of over 100 local disturbances lowered it, and r²SCAN+rVV10 relaxed it to zero stress. Plain r²SCAN then relaxed its atoms once more. Each site is a random hollow of a cell. The film only relaxes about the defect, and isn't melted or annealed with it, so an impurity that was there during growth may be bonded otherwise. The search can move the defect by a bond or more, and to another place at each charge. Our plane-wave PAW DFT code relaxed each charge at fixed volume and spin, first in r²SCAN (500 eV) from distorted starts and from the neighbouring charges' structures, and then in HSE06 (450 eV) from the best of those, at the k-point (¼, ¼, ¼), with Γ too for the band edges. Spin–orbit coupling and zero-point motion are left out. Charged cells have Kumagai and Oba's correction, and vertical levels that of Gake et al., both in our own code, with the film's dielectric constants from perturbation theory in r²SCAN, at Γ in one to three of its cells.", "known_error": "In our tests, mostly on vacancies, H and main-group guests in oxides and nitrides, a site's thermodynamic level in HSE06 moved by 0.05 eV in VASP at the same structures (root mean square), by 0.2 in a cell four times as large, and by 0.2 with 60% more starts, which moved a mean of six sites by 0.1. Most hardly moved, and a few by 1 eV or more. Those starts moved HSE06's vertical levels by 0.4 eV, and formation energies in both HSE06 and r²SCAN by 0.2, apart from two sites in Si₃N₄. Where we compared them, HSE06's gaps of such cells lay from about 1.5 eV under measured ones (SiO₂ and AlN) to about 1 over (Nb₂O₅), so whether a level near an edge is in a real film's gap isn't settled.", "check_against_measurements": "In HSE06, eleven vertical levels in amorphous oxides were 0.9 eV from measured absorption, photoemission and detrapping energies (root mean square), which misses our bar of 0.6, though an absorption also has the attraction that these leave out. The error in a change was 1.2 eV, against 2.1 for predicting none. HSE06's thermodynamic levels in two silicate glasses failed against redox potentials in melts: under 80% of pairs were in order, and changes were worse than predicting none. A melt compensates each charge and these cells don't, and the errors follow the defect's charge, by about 1 eV for each unit.", "definitions": "A level is the Fermi level at which two relaxed charges are equal in energy, whatever barrier lies between them. A vertical level keeps the atoms of its first charge, and has no attraction between electron and hole. Each method's edges are its own highest filled and lowest empty levels of the same cell with nothing added. They can be tail states, and they and the film's own traps can lie on the miscoordinated atoms that a fast quench leaves. U is the level at which a charge gains an electron less that at which it loses one. It is given only at sites where every carrier is on or beside the defect, and the spin on the Ag changes in both steps with no bond between anions made or broken, so its mean needn't be the difference of the mean levels. A carrier counts as spread if under about half of it lies in a sphere of 15 atoms' volume. So small a cell can't hold a shallow, hydrogen-like state. A state with no unpaired electron is spin-restricted. Each method has its own state of each charge, which is the lowest that it found, except that one with a spread carrier has to be 0.7 eV lower to count, and one with a carrier trapped elsewhere 0.5 eV. Charges that weren't tried can be lower, as the film itself can trap further carriers. A bond is any contact within 0.45 Å of the covalent radii's sum that no third atom bridges at over 80°. Formation energies have the Fermi level at the method's own valence edge, and exchange atoms with fcc Ag. They leave out what the glass itself gained, where undoing the defect shows a gain. If the Ag held all the change, its formal valence would be the charge.", "charges_tried": ["+3", "+2", "+1", "0", "−1"], "sites": 6, "levels": [{"charges": "+3/+2", "above_valence_edge_in_hse06_ev": {"mean": -0.1, "standard_deviation": 0.32, "sites": 6}, "below_conduction_edge_in_hse06_ev": {"mean": 5.56, "standard_deviation": 0.29, "sites": 6}, "above_valence_edge_by_site_in_hse06_ev": [0.5, -0.32, -0.36, -0.21, -0.19, -0.03], "above_valence_edge_where_all_carriers_are_on_or_beside_the_defect_in_hse06_ev": {"mean": -0.19, "standard_deviation": 0.17, "sites": 3}, "above_valence_edge_in_r2scan_ev": {"mean": -0.88, "standard_deviation": 0.09, "sites": 6}, "notes_on_hse06": ["At 5 of the 6 sites it lies below the valence edge, so charge +3 is at best metastable.", "At 2 of the 6 sites a carrier lies mainly on the film's atoms beyond the defect's first neighbours at charge +3 and +2, in a trap that the film has anyway or that the defect made.", "At 1 of the 6 sites a carrier lies mainly on the film's atoms beyond the defect's first neighbours at charge +3, in a trap that the film has anyway or that the defect made."]}, {"charges": "+2/+1", "above_valence_edge_in_hse06_ev": {"mean": 0.43, "standard_deviation": 0.12, "sites": 6}, "below_conduction_edge_in_hse06_ev": {"mean": 5.03, "standard_deviation": 0.16, "sites": 6}, "above_valence_edge_by_site_in_hse06_ev": [0.54, 0.46, 0.47, 0.22, 0.55, 0.36], "above_valence_edge_where_all_carriers_are_on_or_beside_the_defect_in_hse06_ev": {"mean": 0.48, "standard_deviation": 0.09, "sites": 4}, "above_valence_edge_in_r2scan_ev": {"mean": -0.23, "standard_deviation": 0.21, "sites": 6}, "notes_on_hse06": ["At 2 of the 6 sites a carrier lies mainly on the film's atoms beyond the defect's first neighbours at charge +2, in a trap that the film has anyway or that the defect made."]}, {"charges": "+1/0", "above_valence_edge_in_hse06_ev": {"mean": 4.42, "standard_deviation": 0.43, "sites": 6}, "below_conduction_edge_in_hse06_ev": {"mean": 1.05, "standard_deviation": 0.47, "sites": 6}, "above_valence_edge_by_site_in_hse06_ev": [4.78, 4.58, 3.8, 3.95, 4.58, 4.8], "above_valence_edge_in_r2scan_ev": {"mean": 3.46, "standard_deviation": 0.4, "sites": 6}}, {"charges": "0/−1", "above_valence_edge_in_hse06_ev": {"mean": 4.14, "standard_deviation": 0.22, "sites": 6}, "below_conduction_edge_in_hse06_ev": {"mean": 1.33, "standard_deviation": 0.14, "sites": 6}, "above_valence_edge_by_site_in_hse06_ev": [4.48, 4.3, 4.04, 4.06, 3.84, 4.11], "above_valence_edge_in_r2scan_ev": {"mean": 3.27, "standard_deviation": 0.21, "sites": 6}}, {"charges": "+1/−1", "above_valence_edge_in_hse06_ev": {"mean": 4.28, "standard_deviation": 0.28, "sites": 6}, "below_conduction_edge_in_hse06_ev": {"mean": 1.19, "standard_deviation": 0.28, "sites": 6}, "above_valence_edge_by_site_in_hse06_ev": [4.63, 4.44, 3.92, 4.01, 4.21, 4.46], "above_valence_edge_in_r2scan_ev": {"mean": 3.37, "standard_deviation": 0.28, "sites": 6}}], "vertical_levels": [{"from_charge": "+3", "to_charge": "+2", "above_valence_edge_in_hse06_ev": {"mean": 1.01, "standard_deviation": 0.17, "sites": 3}, "below_conduction_edge_in_hse06_ev": {"mean": 4.36, "standard_deviation": 0.23, "sites": 3}, "above_valence_edge_by_site_in_hse06_ev": [null, null, 0.95, null, 1.2, 0.88], "notes_on_hse06": ["At 3 of the 6 sites there is no value, as a carrier lay away from the defect, the orbital nearest the gap wasn't the defect's, the changed state wasn't found on it, or a calculation failed. The mean leaves such sites out."]}, {"from_charge": "+2", "to_charge": "+1", "above_valence_edge_in_hse06_ev": {"mean": 2.03, "standard_deviation": 0.23, "sites": 4}, "below_conduction_edge_in_hse06_ev": {"mean": 3.41, "standard_deviation": 0.19, "sites": 4}, "above_valence_edge_by_site_in_hse06_ev": [2.12, null, 2.2, null, 2.11, 1.69], "notes_on_hse06": ["At 2 of the 6 sites there is no value, as a carrier lay away from the defect, the orbital nearest the gap wasn't the defect's, the changed state wasn't found on it, or a calculation failed. The mean leaves such sites out."]}, {"from_charge": "+1", "to_charge": "+2", "above_valence_edge_in_hse06_ev": {"mean": -0.75, "standard_deviation": 0.12, "sites": 3}, "below_conduction_edge_in_hse06_ev": {"mean": 6.25, "standard_deviation": 0.19, "sites": 3}, "above_valence_edge_by_site_in_hse06_ev": [-0.63, -0.87, null, null, null, -0.76], "notes_on_hse06": ["At 3 of the 6 sites it lies within the valence band.", "At 3 of the 6 sites there is no value, as a carrier lay away from the defect, the orbital nearest the gap wasn't the defect's, the changed state wasn't found on it, or a calculation failed. The mean leaves such sites out."]}, {"from_charge": "+1", "to_charge": "0", "above_valence_edge_in_hse06_ev": {"mean": 5.1, "standard_deviation": 0.04, "sites": 2}, "below_conduction_edge_in_hse06_ev": {"mean": 0.38, "standard_deviation": 0.02, "sites": 2}, "above_valence_edge_by_site_in_hse06_ev": [null, null, 5.13, 5.07, null, null], "notes_on_hse06": ["At 4 of the 6 sites there is no value, as a carrier lay away from the defect, the orbital nearest the gap wasn't the defect's, the changed state wasn't found on it, or a calculation failed. The mean leaves such sites out."]}, {"from_charge": "0", "to_charge": "+1", "above_valence_edge_in_hse06_ev": {"mean": 2.67, "standard_deviation": 0.28, "sites": 6}, "below_conduction_edge_in_hse06_ev": {"mean": 2.8, "standard_deviation": 0.24, "sites": 6}, "above_valence_edge_by_site_in_hse06_ev": [2.86, 3.12, 2.39, 2.64, 2.39, 2.61]}, {"from_charge": "0", "to_charge": "−1", "above_valence_edge_in_hse06_ev": {"mean": 5.44, "standard_deviation": 0.29, "sites": 6}, "below_conduction_edge_in_hse06_ev": {"mean": 0.03, "standard_deviation": 0.23, "sites": 6}, "above_valence_edge_by_site_in_hse06_ev": [5.71, 5.88, 5.22, 5.26, 5.14, 5.4], "notes_on_hse06": ["At 3 of the 6 sites it lies within the conduction band."]}, {"from_charge": "−1", "to_charge": "0", "above_valence_edge_in_hse06_ev": {"mean": 2.76, "standard_deviation": 0.23, "sites": 6}, "below_conduction_edge_in_hse06_ev": {"mean": 2.7, "standard_deviation": 0.13, "sites": 6}, "above_valence_edge_by_site_in_hse06_ev": [3.11, 2.85, 2.81, 2.68, 2.4, 2.7]}], "u_by_charge_in_hse06_ev": {"+2": {"mean": 0.65, "standard_deviation": 0.24, "sites": 3}, "+1": {"mean": 4.01, "standard_deviation": 0.49, "sites": 4}, "0": {"mean": -0.28, "standard_deviation": 0.4, "sites": 6}}, "states_in_hse06": [{"charge": "+3", "sites_by_where_its_carriers_lie": {"some trapped elsewhere in the film": 3, "on or beside the defect": 3}, "sites_where_it_is_the_lowest_of_the_charges_tried_somewhere_in_the_gap": 1, "sites_by_unpaired_electrons": {"2": 3, "0": 3}, "sites_by_element_with_most_spin": {"O": 3}, "the_guests_spin_and_bonds_are_of": "the 3 of these sites with no carrier elsewhere", "bonds_of_the_added_Ag": {"O": {"mean_number": 3.7, "mean_length_angstrom": 2.01}, "Al": {"mean_number": 0.3, "mean_length_angstrom": 3.08}}, "formation_energy_in_r2scan_ev": {"mean": 1.04, "standard_deviation": 0.7, "sites": 6}}, {"charge": "+2", "sites_by_where_its_carriers_lie": {"on or beside the defect": 4, "some trapped elsewhere in the film": 2}, "sites_where_it_is_the_lowest_of_the_charges_tried_somewhere_in_the_gap": 6, "sites_by_unpaired_electrons": {"1": 6}, "sites_by_element_with_most_spin": {"Ag": 4, "O": 2}, "the_guests_spin_and_bonds_are_of": "the 4 of these sites with no carrier elsewhere", "spin_on_the_added_Ag_where_the_state_has_unpaired_electrons": {"mean": 0.44, "standard_deviation": 0.04, "sites": 4}, "bonds_of_the_added_Ag": {"O": {"mean_number": 4.2, "mean_length_angstrom": 2.21}}, "formation_energy_in_r2scan_ev": {"mean": 0.17, "standard_deviation": 0.72, "sites": 6}}, {"charge": "+1", "sites_by_where_its_carriers_lie": {"on or beside the defect": 6}, "sites_where_it_is_the_lowest_of_the_charges_tried_somewhere_in_the_gap": 6, "sites_by_unpaired_electrons": {"0": 6}, "bonds_of_the_added_Ag": {"O": {"mean_number": 3.7, "mean_length_angstrom": 2.37}, "Al": {"mean_number": 0.3, "mean_length_angstrom": 2.65}}, "formation_energy_in_r2scan_ev": {"mean": -0.07, "standard_deviation": 0.67, "sites": 6}}, {"charge": "0", "sites_by_where_its_carriers_lie": {"on or beside the defect": 6}, "sites_where_it_is_the_lowest_of_the_charges_tried_somewhere_in_the_gap": 2, "sites_by_unpaired_electrons": {"1": 6}, "sites_by_element_with_most_spin": {"Ag": 6}, "spin_on_the_added_Ag_where_the_state_has_unpaired_electrons": {"mean": 0.37, "standard_deviation": 0.05, "sites": 6}, "bonds_of_the_added_Ag": {"O": {"mean_number": 1.8, "mean_length_angstrom": 2.39}, "Al": {"mean_number": 1.8, "mean_length_angstrom": 2.76}}, "formation_energy_in_r2scan_ev": {"mean": 3.4, "standard_deviation": 0.88, "sites": 6}}, {"charge": "−1", "sites_by_where_its_carriers_lie": {"on or beside the defect": 6}, "sites_where_it_is_the_lowest_of_the_charges_tried_somewhere_in_the_gap": 6, "sites_by_unpaired_electrons": {"0": 6}, "bonds_of_the_added_Ag": {"Al": {"mean_number": 2.7, "mean_length_angstrom": 2.67}, "O": {"mean_number": 1.2, "mean_length_angstrom": 2.4}}, "formation_energy_in_r2scan_ev": {"mean": 6.67, "standard_deviation": 0.92, "sites": 6}}], "film": {"cells": 6, "atoms_in_a_cell": {"Al": 44, "O": 66}, "atoms_of_all_its_cells_by_number_of_bonds_in_r2scan": {"Al": {"4": 123, "5": 122, "6": 19}, "O": {"2": 13, "3": 342, "4": 41}}, "density_in_r2scan_rvv10_g_per_cm3": 3.18, "static_dielectric_constant_in_r2scan": 7.95, "electronic_dielectric_constant_in_r2scan": 2.79, "gap_in_hse06_ev": 5.46, "gap_in_r2scan_ev": 4.36, "cells_found_to_trap_one_hole_stably_with_nothing_added_in_hse06": "6 of 6", "level_of_that_hole_above_valence_edge_in_hse06_ev": {"mean": 0.62, "standard_deviation": 0.25, "sites": 6}, "cells_found_to_trap_one_electron_stably_with_nothing_added_in_hse06": "0 of 6"}, "run_times": ["a batch of r²SCAN relaxations in our DFT code, 159 runs (110 to 111 atoms): 11 to 638 s each on 16 vCPUs (AMD EPYC).", "a batch of r²SCAN single points in our DFT code, 6 runs (110 atoms): 9 to 12 s each on 16 vCPUs (AMD EPYC).", "a batch of HSE06 relaxations in our DFT code, 50 runs (110 to 111 atoms): 39 to 734 s each on 16 vCPUs (AMD EPYC, Intel Xeon).", "a batch of HSE06 single points in our DFT code, 12 runs (110 to 111 atoms): 19 to 626 s each on 16 vCPUs (AMD EPYC)."]}